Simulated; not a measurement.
{"formula": "KLi2MnBr6", "space_group": "P-1", "property": "refractive index and optical absorption", "method": {"name": "r²SCAN+U+rVV10 by independent particles, moved to HSE06's gap, without excitons, local fields, phonons or spin–orbit coupling", "program": "dft", "known_error": "We have no test on magnets, and in our tests on 54 other crystals with direct gaps over 1.2 eV, it missed the refractive index measured below the gap by 3% on average."}, "notes": ["HSE06 can hold up moments and open a false gap in a compound that is really a metal, as many with one d electron or a mixed valence are.", "The onsets share the error of HSE06's gap. We have no test on such magnets, and in our tests on 44 magnetic insulators of 3d metals HSE06 missed the measured gap by 0.7 eV on average.", "The remaining notes are on the crystal's structure and ground state.", "In our tests on five chlorides and bromides, the gap in r²SCAN with a U was up to 1.5 eV too narrow.", "r²SCAN+U+rVV10 can choose the wrong magnetic order, or give one to a crystal that really has none."], "caution": "Some of these results are doubtful; see the notes after them.", "values": {"refractive_index_at_long_wavelengths": 1.98, "electronic_permittivity": 3.94, "refractive_index_at_589_nm": 1.81, "refractive_index_at_589_nm_by_polarisation": {"at 19° from b": 1.8, "at 56° from c": 1.74, "at 52° from c": 1.97}, "birefringence_at_long_wavelengths": 0.425, "birefringence_at_589_nm": 0.238, "abbe_number": null, "onset_of_direct_absorption_at_1_per_μm_eV": 1.34, "onset_above_band_gap_eV": 0.03, "onset_of_direct_absorption_at_10_per_μm_eV": 1.73, "direct_absorption_at_589_nm_per_μm": 12, "efficiency_of_an_ideal_solar_cell_0.5_μm_thick_by_direct_absorption_percent": 26.4}, "structure": {"cell": {"a": 6.522, "b": 6.56, "c": 8.433, "alpha": 69.91, "beta": 66.49, "gamma": 63.19}, "sites": [["K", "1a", 0, 0, 0], ["Li", "2i", 0.1501, 0.1677, 0.4902], ["Mn", "1h", 0.5, 0.5, 0.5], ["Br", "2i", 0.1143, 0.4448, 0.6946], ["Br", "2i", 0.2515, 0.8873, 0.2948], ["Br", "2i", 0.4466, 0.7501, 0.6897]], "relaxed_in": "r²SCAN+U+rVV10 (U = 1.7 eV on Mn)", "starting_structure": "a calculated one from the Alexandria database"}, "ground_state": {"method": "r²SCAN+U+rVV10", "program": "dft", "energy_above_hull_meV_per_atom": 61, "magnetic_order": "antiferromagnetic", "kind_of_order_is_decided_in_this_method": false}, "notes_on_the_results": {"notes": ["Every transition is moved up by 0.80 eV, which makes the least direct gap 1.32 eV, as in HSE06. That is also its band gap, to within 0.02 eV.", "The transition across r²SCAN+U+rVV10's least direct gap is forbidden or nearly so: its Kane energy 2|p|²/m is under 0.01 eV. No transition at that point up to 3.0 eV higher has a mean Kane energy of 1 eV.", "Some polarisation reaches 1 per μm at 1.32 eV, but from 1.49 to 1.64 eV none does, and only at 1.74 eV do they all. The first polarisation lies at 35° from b and the last at 49° from c, 53° apart. In between, the strongest absorption falls back to 0.00 per μm, at 1.57 eV.", "Up to 8 eV, the mean ε₂, smoothed by 0.1 eV, has peaks of 2.9 at 1.9 eV, 1.7 at 4.1 eV and 1.6 at 5.7 eV.", "Light of 589 nm lies above the direct gap, so the index there is the real part of a complex one, which we haven't tested and which can change fast with the wavelength. The mean index doesn't rise from 656 nm to 486, where it is 2.20 and 1.72, so it has no Abbe number.", "Sunlight (AM1.5G) offers 35.6 mA/cm² above the band gap of 1.31 eV, of which a film 500 nm thick on a mirror, with no reflection at its front, absorbs 28.4. With only the radiative loss of a perfect absorber with that gap, a film's efficiency would be 26.4%. That is as uncertain as the absorption near the edge.", "The shift exceeds the gap that it corrects, so the strength of the absorption near the edge is uncertain. Where that absorption is strong, the index is uncertain too, even at long wavelengths. In a magnet one shift for all transitions is crude, and those within an ion's own shell, which colour many such crystals, are missing.", "A weaker band lies below the main absorption, and the onset at 1 per μm may be either's.", "The remaining notes are on the crystal's structure and ground state.", "The magnetic order is undecided, since the lowest states are too close to rank with confidence.", "The gap depends on the order: in r²SCAN+U+rVV10 and on the same k-points, another state, with a net moment of 4.0 μB per formula unit, has a gap that is 0.13 eV narrower."]}, "run_times": {"this_property": ["HSE06 single point with band energies (20 atoms, 18 k-points, bands at 6 k-points, spin-polarised): 2.1 min on 32 vCPUs (Intel Xeon).", "r²SCAN+U+rVV10 single point with independent-particle optics (20 atoms, 84 k-points, 184 bands, k·p interpolation between the k-points, spin-polarised): 3.4 min on 16 vCPUs (Intel Xeon).", "r²SCAN+U+rVV10 single point with independent-particle optics (20 atoms, 84 k-points, 1 k-point for the optics, 42 empty bands, spin-polarised): 2.0 min on 16 vCPUs (Intel Xeon).", "Together these used 2.6 vCPU-hours."]}}